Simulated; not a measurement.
{"formula": "Ti2Co4GaGe", "space_group": "R-3m", "property": "Bader charges", "method": {"name": "r²SCAN, with Bader's analysis of the density", "program": "our DFT code", "known_error": "In our tests on over 100 crystals, our DFT code's and VASP's mean charges of an element differed by 0.01 e in the median, and by about 0.3 e at most, in perchlorates, where our DFT code's match a calculation with all the electrons."}, "notes": ["Sites are numbered by element in the order of the structure's list, and are given only where an element's atoms differ by 0.05 e or more.", "A Bader charge is not an oxidation state: in a salt it's usually smaller, and in an alloy it also counts how the atoms share the space.", "Our own script averages the atoms' charges, and gives any maximum of the density on a bond between two like atoms of a non-metal or metalloid to those atoms.", "Electrons between the atoms, as in an electride, count as an atom's unless the density has a maximum there.", "The remaining notes are on the crystal's structure and ground state.", "r²SCAN puts the magnetic metals Cr, Fe and Co too low in energy beside many of their compounds, so one that has been made can seem unstable, most of all where that element is among its competing phases.", "r²SCAN can give a metal moments that are too large, or that the real one lacks, and can choose the wrong order."], "values": {"mean_charges_e": {"Ti": 1.37, "Co": -0.58, "Ga": -0.05, "Ge": -0.37}, "charges_of_unlike_sites_e": {"Co1": -0.53, "Co2": -0.63}, "mean_basin_volumes_Å3": {"Ti": 9.1, "Co": 13.0, "Ga": 12.9, "Ge": 14.6}}, "structure": {"cell": {"a": 4.1, "c": 20.082}, "sites": [["Ti", "6c", 0, 0, 0.2507], ["Co", "6c", 0, 0, 0.1258], ["Co", "6c", 0, 0, 0.3759], ["Ga", "3a", 0, 0, 0], ["Ge", "3b", 0, 0, 0.5]], "relaxed_in": "r²SCAN", "starting_structure": "a guess, made by putting other elements into another crystal's structure, and relaxing or resizing it with learned potentials"}, "ground_state": {"method": "r²SCAN", "program": "our DFT code", "energy_above_hull_meV_per_atom": 4, "magnetic_order": "ferromagnetic"}, "run_times": {"this_property": ["Our DFT code, r²SCAN single point with Bader charges (8 atoms, 864 k-points, spin-polarised): 96 s on 4 vCPUs (AMD EPYC)."]}}